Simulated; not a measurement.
{"formula": "TiPd2Au3", "space_group": "P2_1/m", "property": "Mössbauer parameters", "of": {"nucleus": "197Au"}, "method": {"name": "r²SCAN", "program": "dft", "known_error": "Those of linear gold(I) were 11 to 38% too small, and those of square-planar gold(III) up to 1.9 mm/s off, most of all where the measured one is near zero."}, "notes": ["Spin–orbit coupling is left out, which can move the gradients at and beside Au. In our tests it moved some heavy elements' by next to nothing, and Bi's in Bi₂Se₃ by over half."], "structure": {"cell": {"a": 5.751, "b": 3.896, "c": 8.656, "beta": 91.39}, "sites": [["Ti", "2e", 0.1234, 0.25, 0.2462], ["Pd", "2e", 0.1114, 0.25, 0.9128], ["Pd", "2e", 0.6349, 0.25, 0.5957], ["Au", "2e", 0.1229, 0.25, 0.5823], ["Au", "2e", 0.6274, 0.25, 0.2537], ["Au", "2e", 0.63, 0.25, 0.9131]], "relaxed_in": "r²SCAN", "starting_structure": "a calculated one from the Alexandria database"}, "values": {"sites": {"Au1": {"isomer_shift_mm_per_s": null, "quadrupole_splitting_mm_per_s": -0.43, "Vzz_1e21_V_per_m2": -3.97, "asymmetry": 0.25, "Vzz_axis": "at 49° to its shortest bond (to Au)"}, "Au2": {"isomer_shift_mm_per_s": null, "quadrupole_splitting_mm_per_s": 0.92, "Vzz_1e21_V_per_m2": 8.55, "asymmetry": 0.28, "Vzz_axis": "towards a neighbouring Ti"}, "Au3": {"isomer_shift_mm_per_s": null, "quadrupole_splitting_mm_per_s": -1.37, "Vzz_1e21_V_per_m2": -11.9, "asymmetry": 0.71, "Vzz_axis": "at 45° to its shortest bond (to Pd)"}}}, "ground_state": {"method": "r²SCAN", "program": "dft", "energy_above_hull_meV_per_atom": 26, "magnetic_order": "none"}, "notes_on_the_results": {"notes": ["The parameters are for atoms at rest. Velocities are for the γ ray of 77.3 keV. The splitting has the sign of eQVzz, for the ground level's tabulated quadrupole moment Q of +547 mb (Stone, IAEA, INDC(NDS)-0833, 2021). A site's number counts its element's sites in the structure's order.", "At Au1 the isomer shift comes out as +2.01 mm/s.", "At Au2 the isomer shift comes out as +1.47 mm/s.", "At Au3 the isomer shift comes out as +1.81 mm/s.", "By Löwdin's projections in the DFT code, Au1's d orbitals hold 9.65 electrons, and dxy + dx²−y² − (dxz + dyz)/2 − dz² is −0.02, with z along the axis of Vzz; Au2's d orbitals hold 9.68 electrons, and dxy + dx²−y² − (dxz + dyz)/2 − dz² is +0.06, with z along the axis of Vzz; Au3's d orbitals hold 9.68 electrons, and dxy + dx²−y² − (dxz + dyz)/2 − dz² is −0.03, with z along the axis of Vzz. These counts move charge from anions to cations, so they compare only between sites with like neighbours, and to about 0.03 electron. A positive imbalance makes Vzz more positive, but uneven p orbitals, which aren't counted, often outweigh it.", "The isomer shift is against a source in Pt, from the density at the nucleus by a straight line that is fitted to the measured shifts of 12 sites. It misses those by nearly a fifth of their range, so the shift isn't given as a value."]}, "run_times": {"this_property": ["r²SCAN single point with electric field gradients (12 atoms, 960 k-points): 45 s on 16 vCPUs (Intel Xeon).", "r²SCAN single point with electric field gradients on a coarser k-mesh as a check (12 atoms, 432 k-points): 49 s on 4 vCPUs (Intel Xeon).", "r²SCAN single point (12 atoms, 432 k-points): 33 s on 16 vCPUs (Intel Xeon).", "Together these used 24 vCPU-minutes."]}}